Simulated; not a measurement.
{"formula": "CuAlP2Se6", "space_group": "R3", "property": "point defect", "of": {"defect": "interstitial H"}, "method": {"name": "r²SCAN+rVV10 supercell at one k-point, searched from several starting structures in PBEsol, corrected for its size, and set against HSE06's band edges", "program": "VASP 6.6.1, with our DFT code for the band edges and the permittivity, and pydefect 0.10.1 for the correction", "known_error": "Hydrogen's levels were 0.07 eV from measured ones on average in eight semiconductors; formation energies were 0.5 eV off for Schottky and Frenkel pairs, nearly all in halides, and a like calculation of neutral oxygen vacancies was 0.8 eV off."}, "notes": ["Charges from +1 to −1 were calculated, in a supercell of 50 atoms whose images lie 9.9 Å apart. There, at one mean-value k-point, away from Γ, VASP relaxed 15 defect structures with PBEsol, and then, with r²SCAN+rVV10, the best at each charge that the defect held. A relaxation stops, often at its first step in the second functional, once it is predicted to gain under 4 meV more in the first or 8 meV in the second, and that gain is counted. One that runs out of steps may have up to 50 meV left. The size correction (after Kumagai and Oba) uses a static permittivity of 5.6 to 12.8 by axis.", "H₂ is taken as no richer than at 1000 K and 1 bar, and all else is at 0 K.", "Only its likeliest places were calculated, so a lower one may have been missed. Only the nearest neighbours are listed, so longer bonds may be left out.", "The remaining notes are on the crystal's structure and ground state.", "r²SCAN+rVV10 puts Cu's and Ag's filled d levels too high, so such a compound's gap is typically 0.6 to 1.1 eV too narrow, and can close."], "caution": "The crystal's structure or ground state is in some doubt; see the notes after the results.", "values": {"host_band_gap_eV": 2.26, "stable_charges": [1, -1], "transition_levels": [{"charges": "+1/-1", "above_valence_band_eV": 1.19, "below_conduction_band_eV": 1.08}], "formation_energy_with_fermi_level_at_valence_band_top_eV": {"+1": 0.3, "0": 2.22, "-1": 2.67}, "formation_energy_with_fermi_level_in_mid_gap_eV": 1.43, "growth_for_these_energies": {"favours_the_defect": "most", "chemical_potentials_from_elements_at_0_K_eV": {"H": -0.71}, "in_equilibrium_with": ["H₂ gas at 1000 K and 1 bar"]}}, "structure": {"cell": {"a": 6.299, "c": 20.07}, "sites": [["Cu", "3a", 0, 0, 0], ["Al", "3a", 0, 0, 0.4033], ["P", "3a", 0, 0, 0.6747], ["P", "3a", 0, 0, 0.7848], ["Se", "9b", 0.0105, 0.3477, 0.1454], ["Se", "9b", 0.0252, 0.6497, 0.9774]], "relaxed_in": "r²SCAN+rVV10", "starting_structure": "a calculated one from the Materials Project"}, "ground_state": {"method": "r²SCAN+rVV10", "program": "our DFT code", "energy_above_hull_meV_per_atom": 0, "magnetic_order": "none"}, "notes_on_the_results": {"notes": ["Aligned by the mean electrostatic potential, HSE06's valence-band top lies 0.41 eV below r²SCAN+rVV10's, and its conduction-band bottom 0.21 eV above r²SCAN+rVV10's, whose gap is 1.65 eV with the supercell's settings. Unless it is said below, a deep level stays put while those edges move, so its depth changes by that edge's shift.", "The level (+1/−1) takes more than one electron at once (negative U), and there the charge 0 lies 0.73 eV higher.", "At a charge of +1, it has 1 Se at 1.52 Å. At a charge of −1, it has 1 P at 1.43 Å.", "The remaining notes are on the crystal's structure and ground state.", "The crystal's relaxation moved far from the starting structure."]}, "run_times": {"this_property": ["Our DFT code, r²SCAN single point, 2 runs (10 atoms): 11 s (50 k-points) and 23 s (196 k-points) on 4 vCPUs (AMD EPYC).", "Our DFT code, r²SCAN single point with band energies, 4 runs (10 atoms): from 14 s (50 k-points, bands at 25 k-points) to 20 s (50 k-points, bands at 64 k-points) on 4 vCPUs (AMD EPYC), summing to 66 s.", "Our DFT code, HSE06 single point with band energies (10 atoms, 50 k-points, bands at 3 k-points): 74 s on 16 vCPUs (Intel Xeon).", "Our DFT code, r²SCAN DFPT Γ-point phonons, permittivity and Born charges with their ground state (10 atoms, 81 k-points, further k-points of its own for the field's response): 62 s on 16 vCPUs (AMD EPYC).", "pydefect, finite-size charge corrections, 15 runs: 2 to 3 s each on 4 vCPUs, summing to 35 s.", "Its runs, timed or not, include those on the perfect crystal, and any on an element, but not those behind its hull of competing phases."]}}